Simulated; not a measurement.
{"series": "Loss of Me from MoMeₙ as a radical, in the gas", "what_changes": "the number of ligands, n", "about": "These values are gathered from the members' own records, and the series may have further members that aren't given here. A pair of members is compared in the methods that have both. The methods disagree on it if two put it in opposite orders, each by more than any stated margin, and it's otherwise too close to tell if one is within that margin. Signs are counted likewise. A percentage is null where the mean size is within the margin. Agreement between methods doesn't show that they're right.", "quantities": [{"quantity": "the reaction's enthalpy at 298 K, in kJ/mol", "methods_and_checks": ["Single points, in Gaussian bases, on PBE0-D3(BJ) structures, with shared vibrational and spin–orbit terms. CCSD(T) is in a triple-zeta basis, with MP2's correction to quadruple zeta. A member may never have been made. The check that follows covers only the members that are marked as within it. On 30 measured transition metals' bond enthalpies (nearly all to F, Cl or methyl, and none of them to Zr or Hf), ωB97M-V is off by a mean of 18 kJ/mol (4.8%), and passes the marks that were set beforehand."], "members": [{"member": "MoMe6", "note": "It's within the check.", "ωB97M-V": 98.3, "PBE0-D3(BJ)": 92.6, "r²SCAN-D4": 89.8, "ωB97M(2)": 118.9, "CCSD(T)": 113.7}, {"member": "MoMe5", "note": "It's within the check.", "ωB97M-V": 125.9, "PBE0-D3(BJ)": 123.1, "r²SCAN-D4": 118.3, "ωB97M(2)": 142.3, "CCSD(T)": 139.8}], "agreement": {"margin": 4.0, "all methods": {"on_each_member's_sign": {"agree": 2, "disagree": 0}, "on_each_pair's_order": {"agree": 1, "disagree": 0}}, "PBE0-D3(BJ) against ωB97M-V": {"on_each_member's_sign": {"agree": 2, "disagree": 0}, "on_each_pair's_order": {"agree": 1, "disagree": 0}, "mean_difference": -4.25, "mean_absolute_difference_as_percent_of_the_mean_size": 3.8, "mean_absolute_difference_in_changes_between_members_as_percent_of_their_mean_size": 10.5}, "r²SCAN-D4 against ωB97M-V": {"on_each_member's_sign": {"agree": 2, "disagree": 0}, "on_each_pair's_order": {"agree": 1, "disagree": 0}, "mean_difference": -8.05, "mean_absolute_difference_as_percent_of_the_mean_size": 7.2, "mean_absolute_difference_in_changes_between_members_as_percent_of_their_mean_size": 3.3}, "ωB97M(2) against ωB97M-V": {"on_each_member's_sign": {"agree": 2, "disagree": 0}, "on_each_pair's_order": {"agree": 1, "disagree": 0}, "mean_difference": 18.5, "mean_absolute_difference_as_percent_of_the_mean_size": 16.5, "mean_absolute_difference_in_changes_between_members_as_percent_of_their_mean_size": 15.2}, "CCSD(T) against ωB97M-V": {"on_each_member's_sign": {"agree": 2, "disagree": 0}, "on_each_pair's_order": {"agree": 1, "disagree": 0}, "mean_difference": 14.7, "mean_absolute_difference_as_percent_of_the_mean_size": 13.1, "mean_absolute_difference_in_changes_between_members_as_percent_of_their_mean_size": 5.4}}}, {"quantity": "the length of the bond that breaks, in Å", "methods_and_checks": ["Relaxed in PBE0-D3(BJ), in the DFT code. On 33 measured gas-phase bond lengths, PBE0-D3(BJ) is off by a mean of 0.009 Å (0.5%), and passes the marks that were set beforehand."], "members": [{"member": "MoMe6", "PBE0-D3(BJ)": 2.17}, {"member": "MoMe5", "PBE0-D3(BJ)": 2.12}]}]}